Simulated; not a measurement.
{"formula": "C12H6N2S4", "space_group": "P2_1/c", "property": "refractive index and optical absorption", "method": {"name": "r²SCAN+rVV10 by independent particles, moved to HSE06's gap, without excitons, local fields, phonons or spin–orbit coupling", "program": "dft", "known_error": "In our tests on three crystals of molecules or rare-gas atoms the refractive index was 6 to 9% too high, partly because their relaxed cells are denser than the measured ones."}, "notes": ["Local fields, which are strong in a molecule or a molecular ion, would lower the index most along its bonds, and can halve the birefringence.", "The onsets rest on HSE06's gap, which is too narrow in such crystals, and leave out excitons, which lower a real edge and so take back much of that error, or reverse it. In our two tests, that gap lay 0.3 and 0.4 eV above the measured edge of absorption.", "Coordinates of k are in the reciprocal axes of the conventional cell."], "caution": "The crystal's structure or ground state is in some doubt; see the notes after the results.", "values": {"refractive_index_at_long_wavelengths": 2.16, "electronic_permittivity": 4.72, "refractive_index_at_589_nm": 2.56, "refractive_index_at_589_nm_by_polarisation": {"at 46° from a": 2.15, "at 22° from c": 2.2, "along b": 3.32}, "birefringence_at_long_wavelengths": 0.667, "birefringence_at_589_nm": 1.177, "abbe_number": null, "onset_of_direct_absorption_at_1_per_μm_eV": 2.44, "onset_above_band_gap_eV": 0.02, "onset_of_direct_absorption_at_10_per_μm_eV": 2.49, "direct_absorption_at_589_nm_per_μm": 0, "efficiency_of_an_ideal_solar_cell_0.5_μm_thick_by_direct_absorption_percent": 11.1}, "structure": {"cell": {"a": 5.974, "b": 8.31, "c": 13.195, "beta": 114.46}, "sites": [["C", "4e", 0.0654, 0.1335, 0.3272], ["C", "4e", 0.0935, 0.5142, 0.8838], ["C", "4e", 0.2334, 0.1528, 0.2823], ["C", "4e", 0.285, 0.6056, 0.8823], ["C", "4e", 0.367, 0.7393, 0.43], ["C", "4e", 0.4225, 0.0174, 0.026], ["H", "4e", 0.0243, 0.0544, 0.5772], ["H", "4e", 0.0738, 0.722, 0.1808], ["H", "4e", 0.2538, 0.2519, 0.234], ["N", "4e", 0.4522, 0.159, 0.0796], ["S", "4e", 0.2232, 0.6414, 0.5057], ["S", "4e", 0.4267, 0.5087, 0.8086]], "relaxed_in": "r²SCAN+rVV10", "starting_structure": "a measured one from the Crystallography Open Database"}, "ground_state": {"method": "r²SCAN+rVV10", "program": "dft", "energy_above_hull_meV_per_atom": 269, "magnetic_order": "none"}, "notes_on_the_results": {"notes": ["Every transition is moved up by 0.55 eV, which makes the least direct gap 2.44 eV, as in HSE06. The band gap in HSE06 is 2.41 eV, and without phonons nothing is absorbed between the two.", "The transition across r²SCAN+rVV10's least direct gap, at a point near k = (0.24, 0, −0.48), is weak: its Kane energy 2|p|²/m is 0.35 eV, as a mean over polarisations. The first transition at that point whose mean Kane energy is 1 eV or more lies 0.29 eV higher. But absorption is strong just above that gap, so the transition across the least direct gap doesn't describe the edge.", "Some polarisation reaches 1 per μm at 2.44 eV, and each has done so by 3.69 eV. But they don't all reach it at once until 3.95 eV.", "Up to 9 eV, the mean ε₂, smoothed by 0.1 eV, has 5 peaks, of which the lowest in energy and the most prominent are 14 at 2.7 eV, 3.0 at 4.7 eV, 4.3 at 6.2 eV and 3.4 at 7.5 eV.", "The mean index rises by 1.0232 from 656 to 486 nm, for an Abbe number of 1.5, which doesn't count, since the crystal absorbs at or near those wavelengths.", "The mean indices, the absorption, its onsets and the efficiency are from n and k averaged over the three principal polarisations, whose permittivities are the eigenvalues of the complex tensor. The electronic permittivity is the mean of those eigenvalues in the static limit, and so needn't be the mean index squared.", "Sunlight (AM1.5G) offers 7.3 mA/cm² above the band gap of 2.41 eV, of which a film 500 nm thick on a mirror, with no reflection at its front, absorbs 5.7. With only the radiative loss of a perfect absorber with that gap, a film's efficiency would be 11.1%.", "At photon energies where a polarisation has a negative ε₁ and an ε₂ under 0.05, it reflects light and hardly absorbs it, so its k counts as zero in the absorption, the onsets and the efficiency. That holds for a uniform film, and for these smeared lines, which have no far tails. Lines with tails could absorb much of that light, and so could a film of very fine grains, unless all three ε₁ are negative. Counting that k would raise the efficiency from 11.1 to 13.5%.", "The remaining notes are on the crystal's structure and ground state.", "In our tests on crystals of molecules, so narrow a gap in r²SCAN+rVV10 was typically 25 to 40% narrower than HSE06's, which may itself be too narrow."]}, "run_times": {"this_property": ["HSE06 single point with band energies (48 atoms, 16 k-points, bands at 6 k-points): 24 s on 32 vCPUs (Intel Xeon).", "r²SCAN+rVV10 single point with independent-particle optics (48 atoms, 30 k-points, 221 bands, k·p interpolation between the k-points): 32 s on 16 vCPUs (AMD EPYC).", "r²SCAN+rVV10 single point with independent-particle optics (48 atoms, 30 k-points, 1 k-point for the optics, 66 empty bands): 19 s on 16 vCPUs (AMD EPYC).", "Together these used 26 vCPU-minutes."]}}